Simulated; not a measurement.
{"material": "amorphous P₀.₆Ti₀.₄O₂.₃ on GaN", "family": "amorphous insulators on GaN and silicon carbide", "design": {"channel": "GaN", "host": "P", "guest": "Ti", "share": 0.4, "nitrogen": 0}, "what": "one cell of amorphous P₀.₆Ti₀.₄O₂.₃", "formula": "Ti13O76P20", "method": "Quenched from the melt with the learned potential PET-MAD, which also gave the vibrations, and relaxed with its cell in r²SCAN (our DFT code). The gap with vibrations is from one snapshot, so its difference from the gap at rest is noisy. A gap is at Γ. It passes over one filled level for every 20 anions, and up to as many empty ones that are spread over fewer than ten atoms. The optical permittivity is from r²SCAN in VASP.", "check_against_measurements": {"summary": "Barriers for holes were compared with 18 photoemission values from three groups, mostly of simple oxides on GaN. A change of insulator within one group's values was 0.63 eV off, against 1.03 eV for predicting no change, but among the metal oxides alone it was hardly better than predicting no change. Barriers for electrons failed the same check (1.6 eV off, no better than no change), and oxynitrides, the interface's own dipole and the other properties are unchecked.", "properties": {"barrier for holes": {"bar": "missed, with an error in a change of 0.63 eV, where 0.5 was allowed and predicting no change gives 1.03", "least_change_taken_as_resolved": "0.65 eV"}}, "failed": {"barrier for electrons": "an error in a change of 1.63 eV, against a bar of 0.50 and 1.60 for predicting no change"}}, "known_limit": "Against 12 measured cases on GaN and SiC, ten of this method's conduction edges were within about 0.8 eV, as often high as low. MgO's was about 3 eV too low, and that of an oxide of Al and Ti 1.5 eV too high. So a change in the barrier for electrons between insulators was no better than predicting none.", "caveats": ["By our own rule, a cell is partly crystallised if its cations' strongest Bragg peak is over half a perfect crystal's. Glassy ones have 0.15 to 0.4 of it, and some lie between.", "The hybrid's gaps of these glasses can miss those of real films by about 2 eV either way. Silica's is 9.9 eV against a measured 8.9 (Afanas'ev and Stesmans, 2000), and MgO's barriers on GaN are 2.3 eV for holes and 0.1 for electrons, against a measured 1.2 and 2.8 (Supardan and colleagues, 2019)."], "quench_ps": 14.4, "partly_crystallised": false, "density_g_cm3": 2.355, "optical_permittivity_zz": 2.712, "gap_ev": {"r2scan": 3.527, "hse06": 4.767, "dielectric_dependent_pbe0": 6.77, "dielectric_dependent_pbe0_with_vibrations": 6.632}, "cations": {"P": {"anions_around": 4.0, "median_bond_angstrom": 1.532}, "Ti": {"anions_around": 5.154, "median_bond_angstrom": 1.903}}, "largest_force_left_ev_angstrom": 0.031, "structure_from_learned_potential": {"lattice_angstrom": [[11.977, 0.0, 0.0], [0.0, 11.977, 0.0], [0.0, 0.0, 11.977]], "sites_fractional": [["Ti", 0.9941, 0.2355, 0.6686], ["O", 0.7867, 0.9321, 0.6772], ["O", 0.6828, 0.3246, 0.6332], ["Ti", 0.8211, 0.8258, 0.9601], ["P", 0.4622, 0.5966, 0.8904], ["O", 0.9697, 0.4724, 0.4525], ["O", 0.921, 0.0418, 0.4149], ["P", 0.1874, 0.6423, 0.1812], ["P", 0.1421, 0.8899, 0.8536], ["O", 0.28, 0.8423, 0.5551], ["P", 0.0666, 0.4864, 0.5507], ["O", 0.2131, 0.5155, 0.1743], ["O", 0.7471, 0.1403, 0.2948], ["P", 0.8799, 0.9268, 0.3868], ["P", 0.2219, 0.1533, 0.5692], ["P", 0.2826, 0.2335, 0.3552], ["O", 0.2741, 0.7047, 0.705], ["O", 0.8032, 0.3498, 0.4136], ["P", 0.2437, 0.5908, 0.7799], ["O", 0.5439, 0.1875, 0.5628], ["O", 0.2755, 0.7116, 0.1213], ["O", 0.1299, 0.6094, 0.8277], ["O", 0.8836, 0.0668, 0.1536], ["Ti", 0.9833, 0.6776, 0.7618], ["O", 0.0746, 0.3803, 0.6172], ["O", 0.4751, 0.8098, 0.1239], ["P", 0.8009, 0.8279, 0.6107], ["O", 0.2987, 0.2358, 0.6264], ["O", 0.9751, 0.2308, 0.0564], ["O", 0.6632, 0.6242, 0.2038], ["O", 0.8886, 0.7252, 0.8695], ["O", 0.9682, 0.8477, 0.3462], ["O", 0.3901, 0.2484, 0.4181], ["O", 0.303, 0.9624, 0.1212], ["Ti", 0.6476, 0.6263, 0.525], ["O", 0.9529, 0.2307, 0.5212], ["O", 0.6947, 0.7569, 0.6019], ["O", 0.2757, 0.4949, 0.7132], ["O", 0.816, 0.9539, 0.8922], ["P", 0.8582, 0.4231, 0.8138], ["O", 0.84, 0.1689, 0.9042], ["O", 0.1209, 0.133, 0.6377], ["O", 0.7325, 0.4358, 0.8303], ["O", 0.6122, 0.5464, 0.6518], ["Ti", 0.9882, 0.794, 0.191], ["O", 0.4189, 0.4447, 0.5233], ["O", 0.8984, 0.7538, 0.6433], ["O", 0.8543, 0.7037, 0.2267], ["O", 0.1924, 0.6559, 0.3102], ["P", 0.8401, 0.4677, 0.4331], ["O", 0.5117, 0.6938, 0.8159], ["O", 0.4229, 0.8572, 0.9117], ["P", 0.5014, 0.8287, 0.8173], ["O", 0.4835, 0.3371, 0.709], ["O", 0.5075, 0.489, 0.8511], ["Ti", 0.3386, 0.8376, 0.0501], ["O", 0.0693, 0.8087, 0.7847], ["O", 0.2366, 0.3436, 0.3107], ["O", 0.7168, 0.6946, 0.3903], ["O", 0.4909, 0.6166, 0.0119], ["O", 0.283, 0.141, 0.2709], ["O", 0.2335, 0.9446, 0.3767], ["P", 0.9751, 0.1599, 0.1686], ["O", 0.9009, 0.37, 0.9294], ["O", 0.1685, 0.4979, 0.4712], ["O", 0.592, 0.501, 0.4165], ["O", 0.9171, 0.5315, 0.7939], ["O", 0.2412, 0.9119, 0.7513], ["P", 0.7613, 0.0455, 0.2135], ["Ti", 0.8009, 0.0575, 0.781], ["Ti", 0.8557, 0.1973, 0.4147], ["Ti", 0.5821, 0.7116, 0.0982], ["O", 0.6812, 0.0114, 0.1292], ["O", 0.8181, 0.8705, 0.4853], ["P", 0.3209, 0.943, 0.4681], ["O", 0.6756, 0.1334, 0.719], ["O", 0.1897, 0.195, 0.4492], ["P", 0.4717, 0.5302, 0.4443], ["O", 0.0697, 0.6689, 0.1389], ["P", 0.9405, 0.2412, 0.9278], ["O", 0.1115, 0.886, 0.196], ["O", 0.9487, 0.2311, 0.2684], ["O", 0.2932, 0.0446, 0.5526], ["P", 0.7614, 0.643, 0.2845], ["O", 0.7854, 0.5336, 0.5247], ["O", 0.0354, 0.2343, 0.8469], ["P", 0.6634, 0.1998, 0.6093], ["O", 0.0926, 0.9971, 0.882], ["O", 0.7889, 0.9359, 0.2914], ["O", 0.0882, 0.1049, 0.1734], ["O", 0.4864, 0.6468, 0.4984], ["O", 0.9129, 0.1122, 0.7038], ["O", 0.3312, 0.6092, 0.8836], ["O", 0.3909, 0.5352, 0.3429], ["Ti", 0.2, 0.0013, 0.2245], ["O", 0.4391, 0.9333, 0.4449], ["O", 0.4302, 0.8448, 0.701], ["O", 0.6085, 0.8832, 0.8063], ["Ti", 0.4326, 0.2972, 0.5771], ["Ti", 0.6067, 0.4254, 0.7325], ["P", 0.3034, 0.8261, 0.6807], ["O", 0.0446, 0.5918, 0.6146], ["O", 0.7436, 0.1564, 0.5206], ["O", 0.2105, 0.8296, 0.943], ["O", 0.883, 0.339, 0.7225], ["O", 0.6856, 0.7668, 0.0129], ["O", 0.9205, 0.848, 0.0738], ["O", 0.8171, 0.5252, 0.3159], ["Ti", 0.2406, 0.5018, 0.3341]]}, "structure_after_r2scan": {"lattice_angstrom": [[12.173, 0.039, -0.122], [0.039, 12.135, -0.022], [-0.122, -0.022, 11.733]], "sites_fractional": [["Ti", 0.9954, 0.2365, 0.6706], ["O", 0.7949, 0.9259, 0.6821], ["O", 0.6825, 0.3228, 0.6331], ["Ti", 0.8165, 0.8281, 0.9551], ["P", 0.4614, 0.6005, 0.8844], ["O", 0.9695, 0.4651, 0.4511], ["O", 0.9166, 0.0419, 0.4171], ["P", 0.1894, 0.644, 0.187], ["P", 0.1397, 0.885, 0.8595], ["O", 0.2666, 0.8484, 0.5546], ["P", 0.0654, 0.4818, 0.5513], ["O", 0.2124, 0.5188, 0.1753], ["O", 0.7487, 0.1399, 0.2889], ["P", 0.8778, 0.9287, 0.3854], ["P", 0.2238, 0.1587, 0.5737], ["P", 0.2801, 0.2342, 0.3544], ["O", 0.2661, 0.7085, 0.7038], ["O", 0.8034, 0.3485, 0.4085], ["P", 0.2413, 0.5928, 0.7772], ["O", 0.5468, 0.1854, 0.5602], ["O", 0.2778, 0.712, 0.1309], ["O", 0.1307, 0.6082, 0.8279], ["O", 0.8833, 0.0688, 0.147], ["Ti", 0.9821, 0.6778, 0.7593], ["O", 0.0749, 0.3783, 0.6208], ["O", 0.4774, 0.8084, 0.1307], ["P", 0.8052, 0.826, 0.6085], ["O", 0.3035, 0.2368, 0.632], ["O", 0.975, 0.234, 0.0593], ["O", 0.6703, 0.6253, 0.1975], ["O", 0.882, 0.7311, 0.8587], ["O", 0.9672, 0.8509, 0.349], ["O", 0.3866, 0.2486, 0.4195], ["O", 0.3035, 0.9583, 0.1245], ["Ti", 0.6536, 0.6234, 0.526], ["O", 0.9532, 0.2302, 0.5207], ["O", 0.7027, 0.7534, 0.6039], ["O", 0.2731, 0.5012, 0.7049], ["O", 0.8125, 0.9608, 0.8996], ["P", 0.86, 0.4255, 0.8136], ["O", 0.8415, 0.174, 0.9036], ["O", 0.1246, 0.1416, 0.643], ["O", 0.7361, 0.4351, 0.8321], ["O", 0.6219, 0.5425, 0.6533], ["Ti", 0.9885, 0.7948, 0.1923], ["O", 0.4357, 0.4406, 0.5307], ["O", 0.906, 0.7539, 0.6327], ["O", 0.8592, 0.702, 0.2294], ["O", 0.1951, 0.6532, 0.3187], ["P", 0.8416, 0.464, 0.4307], ["O", 0.5055, 0.6961, 0.807], ["O", 0.4218, 0.853, 0.9138], ["P", 0.4952, 0.8296, 0.8143], ["O", 0.4914, 0.3272, 0.7177], ["O", 0.5064, 0.4943, 0.8442], ["Ti", 0.3403, 0.8338, 0.0559], ["O", 0.0684, 0.8041, 0.7886], ["O", 0.2358, 0.3433, 0.3068], ["O", 0.7218, 0.69, 0.3904], ["O", 0.4939, 0.6226, 0.0077], ["O", 0.2775, 0.1415, 0.2697], ["O", 0.2204, 0.9528, 0.3785], ["P", 0.9738, 0.1582, 0.1687], ["O", 0.9047, 0.3722, 0.9308], ["O", 0.1663, 0.4912, 0.4723], ["O", 0.5955, 0.4998, 0.4119], ["O", 0.9148, 0.534, 0.7966], ["O", 0.2327, 0.9114, 0.7558], ["P", 0.7628, 0.0468, 0.2055], ["Ti", 0.8059, 0.0587, 0.7804], ["Ti", 0.8546, 0.1973, 0.4128], ["Ti", 0.5848, 0.7158, 0.097], ["O", 0.6833, 0.0147, 0.1181], ["O", 0.8122, 0.8734, 0.4817], ["P", 0.31, 0.947, 0.4698], ["O", 0.6813, 0.132, 0.7178], ["O", 0.1902, 0.2001, 0.4512], ["P", 0.4787, 0.5258, 0.4468], ["O", 0.0739, 0.6737, 0.1423], ["P", 0.9404, 0.2445, 0.9284], ["O", 0.1076, 0.8886, 0.1938], ["O", 0.949, 0.2267, 0.2718], ["O", 0.2892, 0.0478, 0.5574], ["P", 0.7668, 0.6411, 0.2823], ["O", 0.789, 0.5291, 0.5242], ["O", 0.0347, 0.2349, 0.8491], ["P", 0.6651, 0.1996, 0.6075], ["O", 0.0878, 0.9885, 0.8925], ["O", 0.7915, 0.9375, 0.283], ["O", 0.0847, 0.1031, 0.1722], ["O", 0.4945, 0.6415, 0.5013], ["O", 0.9157, 0.1123, 0.7035], ["O", 0.3321, 0.6107, 0.8809], ["O", 0.3906, 0.5291, 0.3491], ["Ti", 0.1969, 0.0012, 0.2219], ["O", 0.4246, 0.9329, 0.4431], ["O", 0.4187, 0.8484, 0.6993], ["O", 0.5995, 0.8836, 0.8006], ["Ti", 0.4374, 0.2932, 0.5821], ["Ti", 0.6096, 0.4233, 0.7353], ["P", 0.2936, 0.8283, 0.6818], ["O", 0.0421, 0.5872, 0.6134], ["O", 0.7439, 0.1587, 0.5176], ["O", 0.2117, 0.8246, 0.9477], ["O", 0.8845, 0.3424, 0.7203], ["O", 0.6827, 0.7729, 0.0091], ["O", 0.917, 0.8435, 0.0718], ["O", 0.8197, 0.523, 0.3117], ["Ti", 0.2419, 0.4984, 0.337]]}, "run_times": ["r²SCAN and HSE06 on the channel's crystal in our DFT code (4 atoms): 11 s on 16 vCPUs (Intel Xeon).", "melt, quench and vibrations of the glass with PET-MAD, 6 runs (109 atoms): 1,399 to 1,584 s each on 4 vCPUs (AMD EPYC, Intel Xeon).", "r²SCAN relaxation of the glass in our DFT code, 6 runs (109 atoms): 301 to 1,093 s each on 16 vCPUs (AMD EPYC, Intel Xeon).", "levels of the glass in our DFT code, once with HSE06 and twice with dielectric-dependent PBE0, 6 runs (109 atoms): 375 to 1,435 s each on 16 vCPUs (AMD EPYC, Intel Xeon).", "melt and quench of the insulator on the channel with PET-MAD, 10 runs (286 atoms): 1,087 to 2,784 s each on 16 vCPUs (AMD EPYC, Intel Xeon).", "r²SCAN relaxation of the stack in our DFT code, 10 runs (376 atoms): 444 to 765 s each on 16 vCPUs (AMD EPYC, Intel Xeon)."]}